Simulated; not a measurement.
{"material": "amorphous SiO₂/largely crystalline HfO₂ with an oxide layer of 50% Lu and 50% Tl", "family": "dipole layers between amorphous silica and largely crystalline hafnia", "design": {"dopant": "Tl", "codopant": "Lu", "share": 50}, "added_cations_1e14_per_cm2": {"Lu": 3.63, "Tl": 3.63}, "method": "Learned potentials made this structure. NEP89 quenched the two films, and PET-MAD relaxed them, and then, with every mass set to 25 u, melted the middle of the stack at 5000 K, held it at 3200 K for 4.5 ps, cooled it to 1400 K in 9 ps and then to 100 K, and relaxed it. r²SCAN at 500 eV (PAW, Γ point, dipole correction) then relaxed it for up to 12 steps, towards 0.12 eV/Å. Atoms tagged 0 stayed where the potentials put them, and those tagged 2 moved as one body. The undoped stacks' and crystalline oxides' values were calculated beforehand in the DFT code, with the same PAW files. A threshold shift is the vacuum step of a blank, which is the same stack with a layer of HfO₂, less this stack's.", "check_against_measurements": "This method missed its check: for six elements, differences between mean shifts were 0.32 V off, where 0.25 was allowed and predicting no change gives 0.44. That supports a large change's direction, and not its size. The other quantities are unchecked. No measured shift was compared for Lu. No measured shift was compared for Tl.", "limits": "There is no silicon channel, gate metal or fixed charge, and the layer was put at the interface by hand. The potentials have no explicit long-range electrostatics. PET-MAD's energies favour large dipoles more than r²SCAN's do, so it probably exaggerates differences between layers. The slab's free faces can set its gap. The melt's height is fixed by an assumed volume for each oxide, which the added thickness mostly repeats.", "note": "This is one small glass. Its step scatters from glass to glass by 0.6 to 1.2 V, depending on the layer, so only the mean of many is a prediction. A state's shares are as the DFT code divides it among the atoms, and another division would give other shares.", "zero_of_the_shifts": "The blank only adds HfO₂ to HfO₂, which should shift nothing, yet its vacuum step lies 0.26 ± 0.05 V from that of the stack with no layer, for an unknown cause. So the zero of these shifts is unsure by about that much, and those from the blank were mostly more negative than the measured ones.", "threshold_shift_of_all_cells_V": {"mean": -0.734, "standard_error": 0.084, "cells": 125, "mean_from_the_stack_with_no_layer": -0.454}, "r2SCAN": {"vacuum_step_hafnia_less_silica_eV": -0.764, "slab_gap_eV": 3.589, "highest_filled_state_shares": {"O": 0.87, "Si": 0.04, "Hf": 0.0, "Tl": 0.08, "Lu": 0.0}, "lowest_empty_state_shares": {"O": 0.42, "Si": 0.02, "Hf": 0.18, "Tl": 0.38, "Lu": 0.01}, "threshold_shift_V": -0.88, "largest_force_left_eV_per_angstrom": 0.61, "dopants": {"Lu": {"effective_coordination_number": 5.72, "oxygen_bond_angstrom": 2.216, "share_of_its_oxygens_on_Si": 0.48, "share_of_its_oxygens_on_Hf": 0.65}, "Tl": {"effective_coordination_number": 4.11, "oxygen_bond_angstrom": 2.772, "share_of_its_oxygens_on_Si": 0.75, "share_of_its_oxygens_on_Hf": 0.31}}, "Si_O_Si_bridges": 40, "oxygens_on_one_Si": 15, "O_O_bonds": 0}, "structure_from_the_learned_potentials": {"cell_angstrom": [10.5, 10.5, 29.0], "elements": "O Si Si O O Si Si O O Si O O Si O O O O O Si O O O O O O O O O Si O O Si O O O Si Si O O O Si O O O Si O O Si O O Si Si Si O Si O O O O Si O O Si Si Si O Si Si O O O O O O Hf O Hf Hf O O O O Hf Hf O Hf O O O O O O Hf Hf O O Hf Hf O O Hf O O Hf Hf O O O O Hf Hf O O Hf O O Hf O O O O O Hf O O Hf O Hf O Hf O O O O Hf O O O Hf O O O O Hf Tl Lu O O Lu Tl O Tl O O Lu Lu O Tl O O", "tags": "0111010000010110100011110101010100000000111101111010001110010101110110011122112221212211122212112211221222211112112111221212121112222212112211211111111111111111", "positions_angstrom": [[0.079, 10.281, 7.742], [7.725, 1.691, 13.518], [8.274, 6.12, 11.817], [0.912, 3.816, 9.933], [1.404, 2.57, 7.538], [5.425, 10.431, 12.768], [5.028, 10.358, 7.106], [2.867, 2.865, 5.428], [10.083, 4.404, 7.762], [9.795, 4.608, 6.15], [2.537, 8.238, 8.51], [9.917, 1.085, 9.937], [1.362, 2.436, 5.916], [3.657, 9.151, 10.597], [9.893, 2.328, 17.872], [9.0, 10.304, 5.583], [6.624, 5.181, 8.974], [5.268, 10.115, 8.685], [1.043, 3.939, 8.338], [8.203, 4.44, 5.799], [8.679, 9.303, 9.542], [9.326, 5.112, 11.062], [0.503, 1.869, 12.389], [0.541, 8.733, 10.265], [4.459, 1.349, 6.802], [8.778, 7.601, 11.459], [0.972, 0.906, 5.526], [6.696, 5.917, 11.404], [0.024, 10.211, 6.104], [0.967, 4.791, 12.448], [4.045, 9.175, 6.573], [0.453, 1.898, 16.61], [6.815, 3.069, 7.582], [0.403, 8.743, 5.583], [2.076, 5.134, 7.943], [9.358, 0.05, 8.794], [3.682, 5.298, 8.165], [0.218, 3.483, 5.39], [10.279, 6.094, 5.7], [7.656, 1.917, 5.463], [6.213, 3.614, 8.939], [9.758, 5.411, 18.007], [8.465, 5.952, 13.444], [0.55, 2.883, 15.379], [0.621, 7.326, 6.323], [4.263, 5.527, 9.709], [3.857, 0.286, 12.737], [5.149, 9.224, 10.098], [5.801, 7.735, 9.753], [2.228, 7.192, 6.112], [9.524, 8.874, 10.876], [4.264, 2.882, 6.274], [7.805, 0.562, 6.328], [8.265, 0.832, 7.873], [9.839, 1.13, 11.583], [6.03, 9.923, 11.314], [5.582, 2.778, 10.039], [6.435, 10.212, 6.324], [4.238, 3.925, 7.531], [9.433, 6.678, 14.613], [4.31, 6.599, 7.411], [1.154, 6.351, 10.184], [3.308, 7.849, 7.121], [0.507, 5.056, 10.954], [1.161, 7.667, 9.21], [9.663, 10.041, 11.969], [7.058, 3.302, 6.011], [5.803, 6.157, 10.018], [10.116, 8.038, 14.145], [5.545, 3.432, 5.394], [0.199, 7.421, 7.908], [8.498, 1.943, 12.065], [6.998, 3.811, 19.851], [3.167, 4.042, 16.076], [4.208, 3.788, 22.085], [0.326, 3.791, 23.559], [5.82, 5.565, 19.453], [0.613, 9.022, 19.394], [5.623, 5.543, 21.602], [3.093, 5.538, 21.797], [2.768, 0.287, 23.607], [7.044, 7.317, 19.287], [6.871, 2.037, 23.185], [0.627, 5.531, 19.521], [8.345, 5.538, 21.797], [6.872, 9.036, 23.185], [4.448, 5.525, 17.987], [7.351, 2.174, 17.888], [10.356, 0.416, 16.424], [8.017, 7.286, 23.609], [5.576, 3.791, 23.557], [5.62, 2.041, 21.6], [3.182, 7.303, 18.068], [1.622, 9.036, 23.186], [1.992, 8.988, 17.885], [9.748, 3.766, 20.002], [1.622, 5.537, 23.187], [4.209, 7.288, 22.086], [2.96, 7.052, 15.985], [7.056, 0.257, 19.466], [1.622, 2.037, 23.185], [0.326, 0.291, 23.558], [1.8, 3.737, 19.551], [9.459, 3.788, 22.085], [9.458, 7.29, 22.085], [0.326, 7.292, 23.561], [0.371, 2.042, 21.601], [6.165, 1.336, 13.234], [9.708, 0.401, 19.824], [8.395, 3.826, 18.44], [5.844, 2.026, 19.476], [3.094, 9.037, 21.797], [1.838, 5.546, 17.768], [3.322, 3.8, 18.115], [8.018, 0.287, 23.608], [7.331, 9.906, 16.725], [5.513, 9.589, 15.898], [1.748, 7.246, 19.632], [2.767, 7.285, 23.61], [3.094, 2.04, 21.796], [4.496, 3.836, 19.943], [8.344, 9.038, 21.797], [0.698, 2.009, 19.57], [2.768, 3.787, 23.61], [9.738, 7.207, 19.877], [9.458, 0.289, 22.084], [4.496, 0.328, 19.877], [8.492, 0.452, 18.13], [4.496, 2.19, 18.013], [4.207, 0.289, 22.084], [5.576, 0.292, 23.558], [0.373, 5.542, 21.602], [8.344, 2.039, 21.795], [5.575, 7.291, 23.56], [8.578, 7.055, 18.048], [0.372, 9.041, 21.601], [1.71, 0.307, 19.658], [4.233, 0.435, 16.015], [6.873, 5.537, 23.186], [5.623, 9.041, 21.602], [4.451, 7.25, 19.899], [8.534, 7.186, 15.925], [8.018, 3.787, 23.609], [1.902, 5.473, 15.788], [6.24, 4.647, 15.214], [9.196, 9.473, 15.383], [8.387, 0.456, 14.28], [8.027, 3.104, 14.264], [10.129, 3.501, 13.57], [3.251, 2.256, 13.968], [4.695, 8.752, 17.604], [2.584, 8.603, 12.708], [10.488, 5.495, 14.994], [5.7, 9.294, 13.943], [5.791, 9.025, 19.509], [3.263, 0.286, 18.006], [7.224, 5.335, 17.789], [3.115, 1.206, 10.429], [9.484, 8.959, 17.992], [1.811, 1.957, 17.557]]}, "structure_after_r2SCAN": {"cell_angstrom": [10.5, 10.5, 29.0], "elements": "O Si Si O O Si Si O O Si O O Si O O O O O Si O O O O O O O O O Si O O Si O O O Si Si O O O Si O O O Si O O Si O O Si Si Si O Si O O O O Si O O Si Si Si O Si Si O O O O O O Hf O Hf Hf O O O O Hf Hf O Hf O O O O O O Hf Hf O O Hf Hf O O Hf O O Hf Hf O O O O Hf Hf O O Hf O O Hf O O O O O Hf O O Hf O Hf O Hf O O O O Hf O O O Hf O O O O Hf Tl Lu O O Lu Tl O Tl O O Lu Lu O Tl O O", "tags": "0111010000010110100011110101010100000000111101111010001110010101110110011122112221212211122212112211221222211112112111221212121112222212112211211111111111111111", "positions_angstrom": [[0.079, 10.281, 7.742], [7.402, 1.556, 13.396], [8.309, 6.094, 11.692], [0.979, 3.801, 9.938], [1.404, 2.57, 7.538], [5.116, 10.475, 12.529], [5.028, 10.358, 7.106], [2.867, 2.865, 5.428], [10.083, 4.404, 7.762], [9.795, 4.608, 6.15], [2.537, 8.238, 8.51], [9.866, 1.109, 9.928], [1.362, 2.436, 5.916], [3.794, 8.757, 10.589], [9.939, 2.292, 17.417], [9.0, 10.304, 5.583], [6.677, 5.206, 8.87], [5.268, 10.115, 8.685], [1.043, 3.939, 8.338], [8.203, 4.44, 5.799], [8.732, 9.293, 9.556], [9.389, 5.007, 11.081], [-0.012, 2.141, 12.367], [0.624, 8.764, 10.249], [4.459, 1.349, 6.802], [8.886, 7.538, 11.338], [0.972, 0.906, 5.526], [6.737, 5.91, 11.305], [0.024, 10.211, 6.104], [1.088, 4.885, 12.462], [4.045, 9.175, 6.573], [0.569, 2.056, 16.171], [6.815, 3.069, 7.582], [0.403, 8.743, 5.583], [2.076, 5.134, 7.943], [9.358, 0.05, 8.794], [3.682, 5.298, 8.165], [0.218, 3.483, 5.39], [10.279, 6.094, 5.7], [7.656, 1.917, 5.463], [6.301, 3.634, 8.96], [9.768, 5.584, 17.617], [8.466, 5.938, 13.316], [0.634, 3.312, 15.171], [0.621, 7.326, 6.323], [4.313, 5.556, 9.687], [3.563, 0.369, 12.333], [5.228, 9.131, 10.033], [6.012, 7.737, 9.609], [2.228, 7.192, 6.112], [9.61, 8.873, 10.872], [4.264, 2.882, 6.274], [7.805, 0.562, 6.328], [8.265, 0.832, 7.873], [9.566, 1.136, 11.556], [5.965, 10.017, 11.192], [5.692, 2.874, 10.114], [6.435, 10.212, 6.324], [4.238, 3.925, 7.531], [9.396, 6.828, 14.405], [4.31, 6.599, 7.411], [1.153, 6.345, 10.164], [3.308, 7.849, 7.121], [0.588, 5.035, 10.964], [1.171, 7.653, 9.201], [9.754, 10.036, 11.972], [7.058, 3.302, 6.011], [5.864, 6.173, 9.915], [10.124, 8.129, 13.848], [5.545, 3.432, 5.394], [0.199, 7.421, 7.908], [8.008, 1.428, 11.865], [7.066, 3.957, 19.412], [3.342, 4.092, 15.599], [4.283, 3.918, 21.628], [0.401, 3.921, 23.103], [5.872, 5.723, 19.01], [0.758, 9.133, 18.943], [5.698, 5.673, 21.146], [3.169, 5.668, 21.34], [2.843, 0.417, 23.151], [7.116, 7.453, 18.955], [6.947, 2.167, 22.729], [0.698, 5.632, 19.052], [8.42, 5.668, 21.341], [6.948, 9.167, 22.729], [4.519, 5.634, 17.503], [7.396, 2.258, 17.506], [10.658, 0.643, 15.554], [8.092, 7.416, 23.153], [5.652, 3.921, 23.101], [5.696, 2.171, 21.143], [3.242, 7.405, 17.5], [1.698, 9.166, 22.73], [2.108, 9.118, 17.405], [9.806, 3.858, 19.523], [1.698, 5.667, 22.731], [4.284, 7.418, 21.63], [2.933, 7.027, 15.475], [7.119, 0.438, 19.261], [1.697, 2.167, 22.729], [0.402, 0.421, 23.102], [1.862, 3.848, 19.151], [9.535, 3.918, 21.629], [9.534, 7.42, 21.629], [0.401, 7.422, 23.105], [0.447, 2.172, 21.145], [5.8, 1.352, 13.161], [9.802, 0.486, 19.44], [8.441, 3.954, 18.002], [5.886, 2.186, 19.055], [3.17, 9.167, 21.341], [1.874, 5.53, 17.272], [3.37, 3.919, 17.692], [8.093, 0.417, 23.151], [7.394, 9.735, 16.78], [5.723, 9.774, 15.482], [1.833, 7.319, 19.088], [2.842, 7.415, 23.153], [3.169, 2.17, 21.34], [4.555, 3.981, 19.491], [8.419, 9.169, 21.341], [0.772, 2.114, 19.128], [2.844, 3.917, 23.154], [9.831, 7.396, 19.44], [9.533, 0.419, 21.628], [4.557, 0.454, 19.385], [8.465, 0.542, 17.896], [4.577, 2.352, 17.575], [4.283, 0.419, 21.628], [5.651, 0.422, 23.102], [0.449, 5.672, 21.146], [8.42, 2.169, 21.339], [5.651, 7.421, 23.104], [8.618, 7.253, 17.708], [0.448, 9.171, 21.145], [1.8, 0.43, 19.196], [4.492, 0.633, 15.651], [6.948, 5.667, 22.73], [5.698, 9.171, 21.146], [4.517, 7.384, 19.414], [8.468, 7.421, 15.612], [8.094, 3.917, 23.153], [1.915, 5.4, 15.29], [5.936, 4.812, 15.045], [9.331, 9.587, 15.154], [7.719, 0.259, 14.352], [7.958, 2.933, 14.037], [9.879, 3.825, 13.534], [3.176, 2.622, 13.174], [4.762, 8.823, 17.064], [2.696, 8.414, 12.836], [10.395, 5.66, 14.859], [5.264, 9.222, 13.598], [5.841, 9.16, 18.999], [3.363, 0.418, 17.506], [7.271, 5.494, 17.39], [2.62, 0.553, 10.014], [9.741, 9.136, 17.485], [1.904, 2.102, 17.137]]}, "run_times": ["melt and quench of 2 cells with the learned potential PET-MAD, 64 runs (160 atoms): 1,968 to 5,215 s each on 4 vCPUs (AMD EPYC, Intel Xeon).", "r²SCAN relaxation, 125 runs (160 atoms): 128 to 1,288 s each on 16 vCPUs (AMD EPYC, Intel Xeon).", "HSE06 single point, 4 runs (160 atoms): 514 to 918 s each on 16 vCPUs (AMD EPYC, Intel Xeon)."]}